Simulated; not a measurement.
{"film": "CuAl", "face": "η₂-CuAl(001)", "precursor": "Cu(acac)2", "co_reactants": ["Al(CH3)2Cl", "H2"], "abbreviations": {"Hacac": "acetylacetone (enol), C5H8O2", "acac": "acetylacetonate, C5H7O2"}, "about": "A calculated cycle of thermal atomic layer deposition (ALD), in growth on one face of the film itself, so it says nothing of nucleation on another material. Its values are calculated, and use a measurement only where they say so. The precursor and the process may never have been tried, and volatility wasn't calculated. * marks an adsorbed species, (g) a gas and (s) a solid. Formulas show which atoms are joined, and no multiple bonds.", "caveat": "In rev-vdW-DF2's tests of this slab with Cl, CO and an adatom, a finer k-mesh than the energies' moved an energy of adsorption by up to 0.02 eV (1.6%), a wider cell (where the site was the same) by 0.01 eV (1.1%), and more held layers by 0.05 eV (3.6%), where the percentages are of those energies' mean size. The film is taken to be this form of the crystal, though it may grow in another, or be amorphous.", "series": ["Thermal ALD on η₂-CuAl(001) with Al(CH3)2Cl and then H2, in which the metal's precursor changes", "Thermal ALD on η₂-CuAl(001) from Cu(acac)2, in which the co-reactant changes", "Thermal ALD from Cu(acac)2 and Al(CH3)2Cl and then H2, in which the film or its face changes"], "conditions": "Cu(acac)2 at 10 Pa for 2 s, then Al(CH3)2Cl at 100 Pa for 10 s, then H2 at 100 Pa for 10 s, each followed by 5 s in vacuum. Single Al(CH3)2Cl units are in equilibrium with larger molecules, which are taken to land as such units with no barrier.", "method": {"slab": "The slab was cut from the crystal at rev-vdW-DF2's lattice (a = 12.064, b = 4.085, c = 6.914 Å), and is 11.3 Å thick, with its lowest 70% of atoms held and Al and Cu outermost. That cell is monoclinic, with β = 124.9°. In rev-vdW-DF2 it had the lowest surface energy of 43 endings of 6 low-index faces that aren't polar, each in its smallest cell, at chemical potentials midway between those of the film's equilibria with its two neighbouring solids.", "dft": "Plane-wave PAW DFT in our DFT code. Each adsorbed fragment and each step was calculated alone on a slab about 11 to 14 Å wide. Learned potentials proposed poses and paths, and rev-vdW-DF2 gave the structures and the adsorbates' harmonic vibrations. r²SCAN+rVV10, optB88-vdW and RPBE are single points on those. optB88-vdW is close kin to rev-vdW-DF2, so their agreement shows little. RPBE has no dispersion, and can leave a molecule unbound on those structures, which acts as a false barrier to its landing, so its kinetics means little for bulky precursors.", "network": "The steps were listed by rule: the loss of each ligand, the scissions of small fragments, chosen transfers of H and of ligands, and the ways to volatile products. A step outside that list may be faster. A metal complex or silane that any of our cycles doses is taken only in the pose in which it lands, even where a step makes it on the face. Some have a form that is lower by 0.2 to about 2 eV, so such a step can be far too slow. A larger ligand breaks down only by the one or two routes that a rough search with the learned potential PET-MAD found easiest, and takes H in one order. That choice matters: for one Ru precursor, adding other cycles' carbon fragments cut the growth 7 to 600 times, and the precursor's own deposition thousands of times. The co-reactant by itself runs on all this cycle's steps, which depend on the precursor's ligands, so its own deposit, and whether growth counts as self-limited, can differ greatly between cycles on one face.", "rates": "Harmonic transition-state theory, on the adsorbates' own modes less a saddle's lowest, with those under 50 cm⁻¹ raised to that, and ideal gases with their full entropy. There's no tunnelling, and equivalent paths count once. Diffusion and a molecule's landing in its adsorbed state are assumed to have no barrier. An atom joins or leaves a solid, with no barrier, as a bare adatom. On a flat face a lone one usually lies well above the solid, so the last ligand may leave more easily at a real step or island. A metal atom can also do so with one of the face's O, as at a kink, and in a further run with one halogen. Either can give etching, which may or may not be real. Where DFT's layers of a compound film's own elements, or of Al or Zn, gather into islands, atoms also pass straight between those and the solids, which can speed etching as well as growth, though a step's values are a lone adatom's. Other atoms first have to leave theirs.", "simulation": "Our own mean-field rate equations, with 15 sites a nm² and nothing fitted to measurements, ran from the clean face for up to 100 cycles. Residues can go on building up for thousands, so even a growth that isn't marked as still changing may later fall, or stop. By-products never return, one with a metal, Si or B but no C or H leaves no faster than its vapour pressure in that functional allows (where it isn't also a reactant, and the calculated solids and 100 Pa of O2 can make it up; RPBE's is often many powers of ten above the others', and can give false etching), and the face keeps its structure. In a cycle, residues stay on top and block the face, and a solid that their chemical potentials favour is only noted. The precursor was also run by itself, on the steps that all its cycles on this face share, and once more with its metal's carbides, nitrides, oxides and phosphides free to grow and one atomic layer of the film within reach. Any carbon of its own can also become graphite, with no barrier, in a third such run, and in no other. In those three its own O, and its N except on a nitride, are crowded as its other fragments are. No other solid has a surface of its own, so the model can miss the growth of an oxide that ends a real window. The cycles ended sooner only where they repeated exactly, or were very slow to integrate. Any others are marked as still changing if their deposit varied by over 5% plus 0.005 atoms a nm² in the last 30, unless they swing. A swing's mean can depend on the time steps. The metal and each calculated compound of the film's two elements can grow, with no barrier to nucleation or to mixing, though a bare metal atom reaches a compound only through its pure solid, and one atomic layer of the earlier film can react in each cycle, or in the whole of a reactant's run by itself. Many windows rest on that depth. Bare foreign adatoms that are under 1e-20 a site name no solid, unless the face also holds islands of them, or bare carbon chains.", "crowding": "A fragment's binding weakens as in DFT's layers of it, or of one with the same two or more atoms other than H, and steeply beyond the densest, which a small cell can make too sharp for a large ligand. Any other, and NH3, is raised by the layer's spreading pressure times its van der Waals footprint, and if it's volatile by at most its binding. Any attraction in DFT's layers is left out, unless single atoms gather into islands. A gas with a calculated vapour pressure counts as volatile above 1e-4 Pa, a sharp switch that can itself start or stop the growth. Only this cycle's own layers lend their curves, so another cycle on this face may crowd the same fragment differently. A molecule that may lie on top of the layer takes almost no room, so one that evaporates slowly can pile up past a layer. A metal complex's saddle is raised as its reactants are, and any other by the mean of its two sides. There are no hydrogen bonds between unlike species, so NH3 and H2O are hindered too much. In 5678 of our rev-vdW-DF2 calculations of a fragment or a saddle in a layer of another, made after this rule was chosen, the mean rise was 0.52 eV, and 0.80 eV by this rule, whose mean error was 0.50 eV (77% of the rises' mean size). 40% of those layers were of O, CO, Cl or F, and 75% on pure metals. A full layer can jam, since a step's products need their whole size in it, which can give a false lack of growth. Growth can be very sensitive to those sizes: making one residue 7% smaller cut one cycle's a hundredfold, and giving fragments that differ only in H their own sizes, in place of one, moved some onsets by over 200 K, in several functionals alike. The model also assumes that H crowds only H, that bare metal atoms crowd only each other, that a co-reactant's own O, N, halogen, Si, B, Al or Zn species crowd only each other (but for O beside a halide or oxide precursor), and that all the rest crowd each other. In DFT's layers those groups do crowd each other. The assumption stands in for a real layer's defects and for reactions on top of it, so the groups' amounts can add up to more than a real face holds. One further run has a single group. Where a layer was calculated in two cells, and its lone fragment binds more strongly in the wider one than in the narrower, that gain is left out, as is any smaller repulsion."}, "checks_against_measurements": ["This model missed our pass mark against published processes (70% of each outcome right, and temperatures within 50 K, better than guessing their median and 75% in order). So did an earlier version, whose cases guided its changes. It ran at its own doses, on flat faces, and is fitted to no case, but wasn't built blind to any. Growth counted, self-limited or not, at any temperature that the paper tried, unless one foreign solid stayed favoured. The figures are rev-vdW-DF2's. Its new cases are too few for a pass. Of 6 processes that grew the metal, it grew it in 3, but all of those are just old cases with one more dose. In 6 that grew an oxide or a nitride, it grew no metal, but nothing else either. For 7 precursors, its temperatures of decomposition were a mean 219 K from the published ones (42% of the absolute temperature; +162 K with its sign), or 120 K (23%; +40 K) if their carbon can become graphite, against 85 K for guessing their median. Many of the published ones are only upper bounds, and one is disputed. On the old cases, which are no test of the changes, it grew the metal in 19 of the 24 that did (RPBE in 4, and rev-vdW-DF2 in 2 if every adsorbate crowds every other), and wrongly in 3 of the 11 that didn't. It was off by 78 K (16%; +58 K) in 18 lowest reported temperatures of growth, against 47 K for guessing, and by 267 K (50%; +255 K) in 8 of decomposition, or 126 K (24%; +37 K) with graphite, against 86 K. Temperatures outside 50 to 650 °C count as those ends, and without graphite 9 of the 15 precursors didn't decompose below 650 °C. Most of the processes that grew the metal burn the ligands of Ru, Rh or Ir, and none confirms the model's growth from a chloride, or of a silicide or an aluminide.", "The model also missed our pass mark on published processes for Co, Cu, Ni, Pt, W and four nitrides, with no silicide or aluminide among them. They were listed beforehand, but the model was then changed after runs on closely related cycles, and a few weren't calculated. In rev-vdW-DF2 it grew the metal in 13 of 15 that did (7 if every adsorbate crowds every other, and 4 in RPBE), though two of those were only a Cu precursor's own decomposition. The count stayed at 13 until more of nitrogen's steps were added, which made it 14, but that came after these results had been seen, so the gain is no test. It grew the metal in just 2 of 12 more that had been set aside as poorer tests. It grew a conducting nitride in 2 of 10 that did, and only from 450 °C. Of 28 that gave an oxide, another nitride or nothing, it wrongly grew the conductor in 11 (4 with that crowding), and nothing in 14. With O₂ or O₃ as the only co-reactant, all 12 processes of Co, Cu, Ni and W really gave oxides, but it gave the metal in 7. It was off by a mean 122 K (23% of the absolute temperature; +89 K with its sign) in 11 lowest reported temperatures of growth, most of all on the nitrides, against 79 K for guessing their median. In 11 temperatures of decomposition, many only bounds and none on Cu or Ni, it was off by 264 K (51%; +264 K), or 135 K (26%; +84 K) with graphite, against 66 K. Those figures count as 650 °C the 2 that didn't grow below that, and the 7 that didn't decompose (1 with graphite).", "Against the tabulated enthalpies of 26 whole reactions of 12 precursors (halides, carbonyls and RuO₄), for each molecule of precursor, the mean absolute error was 1.57 eV (47% of the mean size) in rev-vdW-DF2, 1.59 (47%) in r²SCAN+rVV10, 1.94 (57%) in optB88-vdW and 1.76 (52%) in RPBE. Every one was too far uphill in every method, so the methods' spread doesn't show this error. VASP repeated three of them in all but RPBE, and was a further 0.05 to 0.36 eV uphill (2% to 13% of the error). In rev-vdW-DF2, 93 differences between them of over 0.3 eV (5.1 on average) were 15% off, and 95% had the right sign. So rev-vdW-DF2 missed our pass mark (0.5 eV and 15%). For 3 that burn two precursors' ligands, the mean absolute error was 5.53 eV (8.9% of the mean size) in rev-vdW-DF2, 4.46 (7.1%) in r²SCAN+rVV10, 5.67 (9.1%) in optB88-vdW and 4.88 (7.8%) in RPBE. So rev-vdW-DF2 missed our pass mark (the same).", "Against 15 barriers of small molecules on Ru, Rh, Ir and NiAl, derived from measurements (three are those of functionals that match molecular beams, one of them RPBE), the mean absolute error was 0.41 eV (46% of the mean size) in rev-vdW-DF2, 0.50 (55%) in r²SCAN+rVV10, 0.35 (39%) in optB88-vdW and 0.16 (18%) in RPBE. On average rev-vdW-DF2 put the 7 from the gas 0.56 eV (77%) too low, the 5 splittings on the surface 0.29 eV (31%) too low and the 3 recombinations 0.28 eV (22%) too high. In rev-vdW-DF2, 29 differences between them of over 0.2 eV (0.87 on average) were 58% off, and 86% had the right sign. So rev-vdW-DF2 missed our pass mark (0.2 eV and 25%, with differences under 50% off and 85% right in sign). RPBE met it. Trends between faces are barely tested. No measured case had a halogen, a precursor or a large ligand, or was on Mo or a silicide.", "Against 9 binding energies of H, O and small molecules on Ru, Rh and Ir, derived from measurements, the mean absolute error was 0.33 eV (29% of the mean size) in rev-vdW-DF2, 0.49 (43%) in r²SCAN+rVV10, 0.33 (29%) in optB88-vdW and 0.29 (25%) in RPBE. In rev-vdW-DF2, all of them were too strong. RPBE's error is mostly that of NH₃ and two alkanes, which it binds too weakly or not at all. In rev-vdW-DF2, 7 differences between them of over 0.2 eV (0.61 on average) were 25% off, and 100% had the right sign. So rev-vdW-DF2 missed our pass mark (0.2 eV and 25%, with differences under 50% off and 85% right in sign). Trends between faces are barely tested. No measured case had a halogen, a precursor or a large ligand, or was on Mo or a compound."], "this_network": {"fragments": 96, "steps": {"with a saddle": 135, "with no saddle on their lowest proposed path": 2, "with an estimated top": 2, "dropped, since a fragment of theirs falls apart by itself": 1}, "layers": 16}, "how_steps_are_given": "Each functional's list is the reaction energy and the barrier (electronic, in eV), and log10 of the rate constant per second at 200, 300 and 400 °C. All are for the bare face, and count from reactants that lie apart, so crowding changes them. A rate is the constant times each reactant's coverage, and a landing's is for one site at its dose's pressure. The bonds and the prefactor are rev-vdW-DF2's, and the prefactor goes with the electronic barrier at 300 °C. The lists of fastest steps rank only scissions, chosen transfers and desorption, and not additions or most other reverse steps, which may be faster.", "cycle": {"simulation": "rev-vdW-DF2's at 450 °C", "outcome": "self-limited growth, with solid Al2O3 favoured", "its last cycle's balance for each Cu atom, to two figures, without traces but with side reactions, which an endless supply of gas can make huge": "Cu(acac)2(g) + 10 [Al(CH3)2Cl]2(g) + 150000 Al(CH3)2Cl(g) → 0.047 Cu9Al4(s) + 0.55 CuAl(s) + 1.8 Al(acac)(CH3)2(g) + 0.21 Al(acac)Cl2(g) + 73000 Al(CH3)3(g) + 73000 Al(CH3)Cl2(g) + 5.9 AlCl3(g) + 180 AlCl(g) + 370 CH3(g)", "route": "One closed route along that cycle's net flows, for one unit of CuAl. Others run beside it, so its net reaction needn't be the balance. On balance this route takes up no H2.", "net": {"reaction": "Cu(acac)2(g) + 6 Al(CH3)2Cl(g) → CuAl(s) + 2 Al(acac)(CH3)2(g) + 3 Al(CH3)Cl2(g) + 5 CH3(g)", "electronic energy, and free energy at 200, 300 and 400 °C with each gas at 1 bar, in eV": {"rev-vdW-DF2": [3.87, 1.92, 1.59, 1.27], "r²SCAN+rVV10": [2.93, 0.97, 0.65, 0.33], "optB88-vdW": [3.8, 1.84, 1.52, 1.19], "RPBE": [3.84, 1.88, 1.56, 1.24]}, "agreement": "The functionals agree on the sign at 300 °C, where they differ by up to 0.94 eV, or 71% of its mean size.", "by_other_methods": {"about": "Enthalpy at 298 K, partly from measurement. The gases and the solid's free atoms are in each method, in Gaussians, with rev-vdW-DF2's vibrations. The atoms condense by their elements' measured enthalpies of sublimation (CRC Handbook, 2000), and a compound forms from its elements in rev-vdW-DF2. It has no spin–orbit coupling, whose lowering of a heavy atom would put deposition further downhill. No rate or simulation uses it. Against the tabulated enthalpies of 12 reductions of gaseous halides and oxides by H₂, the mean absolute error was 0.46 eV (20% of the mean size) in ωB97M-V, 0.55 (23%) in ωB97M(2) and 0.35 (15%) in CCSD(T). So ωB97M-V missed our pass mark (0.5 eV and 15%). On the 26 reactions by which the slabs' methods were checked, the mean absolute error was 0.72 eV (21% of the mean size) in ωB97M-V, 0.85 (25%) in ωB97M(2) and 0.32 (9.4%) in CCSD(T). On the 3 that burn ligands, the mean absolute error was 1.68 eV (2.7% of the mean size) in ωB97M-V, 1.68 (2.7%) in ωB97M(2) and 0.32 (2.1%) in CCSD(T) (on the 1 that gave a value). No scored case had Rh or Ir.", "enthalpy_at_25_°C_eV": {"ωB97M-V": 3.76, "ωB97M(2)": 3.69}}}, "doses": [{"dose": "Cu(acac)2", "sum": "22/5 CuAl(s) + Cu(acac)2(g) → 3/5 Cu9Al4(s) + 2 Al(acac)*", "steps": [{"step": "Cu(acac)2(g) → Cu(acac)2*", "rev-vdW-DF2": [-4.41, 0.0, 3.7, 3.7, 3.6], "r²SCAN+rVV10": [-4.57, 0.0, 3.7, 3.7, 3.6], "optB88-vdW": [-4.7, 0.0, 3.7, 3.7, 3.6], "RPBE": [-2.29, 0.0, 3.7, 3.7, 3.6]}, {"step": "Cu(acac)2* → Cu(acac)* + acac*, with no saddle by assumption", "note": "Many starts of Cu(acac)2* fell apart as they relaxed on the learned potential PET-MAD, so the simulation lets it split and rejoin with no saddle, beside any path that has one. DFT didn't test that.", "reaction_energy_eV": {"rev-vdW-DF2": -1.12, "r²SCAN+rVV10": -0.99, "optB88-vdW": -1.19, "RPBE": -0.93}}, {"step": "Cu(acac)* → Cu* + acac*", "rev-vdW-DF2": [0.08, 0.61, 7.9, 9.1, 9.9], "r²SCAN+rVV10": [0.22, 0.72, 6.7, 8.1, 9.1], "optB88-vdW": [0.07, 0.62, 7.8, 9.1, 9.9], "RPBE": [-0.35, 0.17, 12.6, 13.0, 13.1], "bonds_at_the_saddle": "Cu–O 3.33 Å", "log10_prefactor": 14.5}, {"step": "Cu* → Cu(s)", "reaction_energy_eV": {"rev-vdW-DF2": -0.56, "r²SCAN+rVV10": -0.84, "optB88-vdW": -0.5, "RPBE": -0.47}}, {"step": "9/5 CuAl(s) → 1/5 Cu9Al4(s) + Al*", "times": "22/9", "reaction_energy_eV": {"rev-vdW-DF2": 0.4, "r²SCAN+rVV10": 0.63, "optB88-vdW": 0.31, "RPBE": 0.45}}, {"step": "Al* + acac* → Al(acac)*", "times": "2", "note": "Its top is the highest of several saddles.", "rev-vdW-DF2": [-0.51, 0.72, 4.9, 6.2, 7.2], "r²SCAN+rVV10": [-0.54, 0.8, 4.0, 5.5, 6.5], "optB88-vdW": [-0.51, 0.75, 4.5, 5.9, 6.9], "RPBE": [0.03, 0.57, 6.5, 7.5, 8.3], "bonds_at_the_saddle": "Al–O 1.79 Å", "log10_prefactor": 12.5}, {"step": "9/4 Cu(s) + Al* → 1/4 Cu9Al4(s)", "times": "4/9", "reaction_energy_eV": {"rev-vdW-DF2": -0.84, "r²SCAN+rVV10": -1.13, "optB88-vdW": -0.69, "RPBE": -0.91}}]}, {"dose": "Al(CH3)2Cl", "sum": "3/5 Cu9Al4(s) + 2 Al(acac)* + 6 Al(CH3)2Cl(g) → 27/5 CuAl(s) + 2 Al(acac)(CH3)2(g) + 3 Al(CH3)Cl2(g) + 5 CH3(g)", "steps": [{"step": "Al(CH3)2Cl(g) → Al(CH3)2Cl*", "times": "6", "rev-vdW-DF2": [-1.61, 0.0, 4.7, 4.9, 4.8], "r²SCAN+rVV10": [-1.83, 0.0, 4.0, 4.8, 4.8], "optB88-vdW": [-1.65, 0.0, 4.5, 4.9, 4.8], "RPBE": [-0.77, 0.0, 4.9, 4.9, 4.8]}, {"step": "Al(CH3)2Cl* → Al(CH3)2* + Cl*", "times": "3", "rev-vdW-DF2": [0.17, 0.46, 8.4, 9.2, 9.8], "r²SCAN+rVV10": [0.27, 7.5, 8.5, 9.2], "optB88-vdW": [0.15, 0.44, 8.6, 9.4, 10.0], "RPBE": [0.18, 0.47, 8.3, 9.2, 9.8], "bonds_at_the_saddle": "Al–Cl 3.79 Å", "log10_prefactor": 13.3}, {"step": "Al(CH3)2Cl* → Al(CH3)Cl* + CH3*", "times": "3", "rev-vdW-DF2": [-0.12, 7.1, 8.1, 8.8], "r²SCAN+rVV10": [0.09, 0.65, 6.0, 7.2, 8.0], "optB88-vdW": [-0.2, 0.54, 7.2, 8.2, 8.9], "RPBE": [-0.18, 0.59, 6.7, 7.7, 8.5], "bonds_at_the_saddle": "Al–C 2.60 Å", "log10_prefactor": 12.9}, {"step": "Al(CH3)2* → Al(CH3)* + CH3*", "times": "3", "rev-vdW-DF2": [-0.18, 0.36, 9.6, 10.2, 10.7], "r²SCAN+rVV10": [0.06, 0.47, 8.4, 9.3, 9.9], "optB88-vdW": [-0.29, 0.32, 10.1, 10.7, 11.1], "RPBE": [-0.4, 0.3, 10.3, 10.8, 11.3], "bonds_at_the_saddle": "Al–C 3.56 Å", "log10_prefactor": 13.5}, {"step": "Al(CH3)Cl* + Cl* → Al(CH3)Cl2*", "times": "3", "rev-vdW-DF2": [-0.22, 0.28, 9.4, 9.9, 10.3], "r²SCAN+rVV10": [-0.39, 0.33, 8.9, 9.5, 9.9], "optB88-vdW": [-0.18, 0.25, 9.7, 10.2, 10.5], "RPBE": [-0.19, 0.33, 8.9, 9.5, 9.9], "bonds_at_the_saddle": "Al–Cl 3.48 Å", "log10_prefactor": 12.4}, {"step": "Al(CH3)Cl2* → Al(CH3)Cl2(g)", "times": "3", "rev-vdW-DF2": [2.06, 2.06, -3.8, -0.2, 2.3], "r²SCAN+rVV10": [2.23, 2.23, -5.7, -1.7, 1.0], "optB88-vdW": [2.12, 2.12, -4.5, -0.8, 1.8], "RPBE": [1.25, 1.25, 4.7, 6.9, 8.4], "log10_prefactor": 17.9}, {"step": "Al(CH3)* → Al* + CH3*", "times": "3", "rev-vdW-DF2": [-0.15, 0.39, 7.7, 8.5, 9.0], "r²SCAN+rVV10": [-0.12, 0.43, 7.3, 8.1, 8.7], "optB88-vdW": [-0.17, 0.39, 7.8, 8.5, 9.0], "RPBE": [0.01, 0.63, 5.2, 6.3, 7.1], "bonds_at_the_saddle": "Al–C 3.16 Å", "log10_prefactor": 11.9}, {"step": "Al(acac)* + CH3* → Al(acac)(CH3)*", "times": "2", "rev-vdW-DF2": [-0.61, 1.14, 1.2, 3.4, 4.9], "r²SCAN+rVV10": [-0.82, 1.02, 2.6, 4.5, 5.8], "optB88-vdW": [-0.6, 1.24, 0.2, 2.6, 4.2], "RPBE": [-0.71, 0.7, 5.9, 7.2, 8.2], "bonds_at_the_saddle": "Al–C 2.72 Å", "log10_prefactor": 13.4}, {"step": "Al(acac)(CH3)* + CH3* → Al(acac)(CH3)2*", "times": "2", "rev-vdW-DF2": [0.51, 0.87, 2.4, 4.0, 5.1], "r²SCAN+rVV10": [0.46, 0.82, 2.9, 4.4, 5.5], "optB88-vdW": [0.53, 0.89, 2.2, 3.8, 5.0], "RPBE": [0.68, 1.07, 0.3, 2.3, 3.6], "bonds_at_the_saddle": "Al–C 2.07 Å", "log10_prefactor": 11.6}, {"step": "Al(acac)(CH3)2* → Al(acac)(CH3)2(g)", "times": "2", "rev-vdW-DF2": [2.21, 2.21, -2.8, 1.2, 4.1], "r²SCAN+rVV10": [2.38, 2.38, -4.7, -0.3, 2.7], "optB88-vdW": [2.42, 2.42, -5.1, -0.7, 2.4], "RPBE": [0.32, 0.32, 13.0, 13.1, 13.1], "log10_prefactor": 20.7}, {"step": "1/5 Cu9Al4(s) + Al* → 9/5 CuAl(s)", "times": "3", "reaction_energy_eV": {"rev-vdW-DF2": -0.4, "r²SCAN+rVV10": -0.63, "optB88-vdW": -0.31, "RPBE": -0.45}}, {"step": "CH3* → CH3(g)", "times": "5", "rev-vdW-DF2": [2.46, 2.46, -9.4, -5.0, -2.0], "r²SCAN+rVV10": [2.31, 2.31, -7.8, -3.7, -0.9], "optB88-vdW": [2.5, 2.5, -9.7, -5.3, -2.2], "RPBE": [2.09, 2.09, -5.4, -1.8, 0.8], "log10_prefactor": 16.6}]}]}, "competing_reactions": {"fastest_steps_of_each_reactant_and_ligand": {"Cu(acac)2*": [{"step": "Cu(acac)2* → Cu(acac)* + acac*, with no saddle by assumption", "values": "as above"}, {"step": "Cu(acac)2* → Cu(acac)* + acac*", "rev-vdW-DF2": [-1.12, 0.3, 9.5, 10.1, 10.6], "r²SCAN+rVV10": [-0.99, 0.41, 8.4, 9.2, 9.7], "optB88-vdW": [-1.19, 0.28, 9.8, 10.3, 10.7], "RPBE": [-0.93, 0.0, 13.0, 13.1, 13.1], "bonds_at_the_saddle": "Cu–O 2.88 Å", "log10_prefactor": 12.8}, {"step": "Cu(acac)2* → Cu(CH3C(O)CHC(CH2)O)(acac)* + H*", "rev-vdW-DF2": [-0.75, 0.7, 5.2, 6.2, 7.0], "r²SCAN+rVV10": [-0.74, 0.86, 3.5, 4.8, 5.8], "optB88-vdW": [-0.86, 0.64, 5.9, 6.8, 7.5], "RPBE": [-0.37, 0.86, 3.5, 4.8, 5.8], "bonds_at_the_saddle": "C–H 1.64 Å", "log10_prefactor": 12.4}, {"step": "Cu(acac)2* → Cu(acac)2(g)", "rev-vdW-DF2": [4.41, 4.41, -28.3, -20.1, -14.5], "r²SCAN+rVV10": [4.57, 4.57, -30.0, -21.6, -15.7], "optB88-vdW": [4.7, 4.7, -31.4, -22.7, -16.7], "RPBE": [2.29, 2.29, -5.7, -1.5, 1.4], "log10_prefactor": 18.6}], "Al(CH3)2Cl*": [{"step": "Al(CH3)2Cl* → Al(CH3)2* + Cl*", "values": "as above"}, {"step": "Al(CH3)2Cl* → Al(CH3)Cl* + CH3*", "values": "as above"}, {"step": "Al(CH3)2Cl* → Al(CH3)2Cl(g)", "rev-vdW-DF2": [1.61, 1.61, 1.6, 4.4, 6.4], "r²SCAN+rVV10": [1.83, 1.83, -0.8, 2.5, 4.7], "optB88-vdW": [1.65, 1.65, 1.2, 4.1, 6.1], "RPBE": [0.77, 0.77, 10.6, 11.8, 12.7], "log10_prefactor": 18.6}], "H2*": [{"step": "H2* → H2(g)", "rev-vdW-DF2": [0.05, 0.05, 12.0, 12.0, 11.9], "r²SCAN+rVV10": [0.05, 0.05, 12.1, 12.0, 11.9], "optB88-vdW": [0.06, 0.06, 11.9, 11.9, 11.8], "RPBE": [-0.01, 0.0, 12.7, 12.5, 12.4], "log10_prefactor": 12.4}, {"step": "H2* → 2 H*", "rev-vdW-DF2": [-0.36, 0.49, 6.2, 6.9, 7.3], "r²SCAN+rVV10": [-0.34, 0.64, 4.6, 5.6, 6.2], "optB88-vdW": [-0.46, 0.47, 6.5, 7.1, 7.5], "RPBE": [-0.26, 0.63, 4.7, 5.7, 6.3], "bonds_at_the_saddle": "H–H 0.97 Å", "log10_prefactor": 11.2}], "acac*": [{"step": "acac* → CH3CCHC(CH3)O* + O*", "rev-vdW-DF2": [0.29, 8.9, 9.3, 9.7], "r²SCAN+rVV10": [-0.32, 0.53, 6.4, 7.3, 7.9], "optB88-vdW": [-0.67, 0.15, 10.4, 10.6, 10.7], "RPBE": [-0.16, 0.64, 5.2, 6.2, 7.0], "bonds_at_the_saddle": "C–O 1.98 Å", "log10_prefactor": 11.9}, {"step": "acac* → CH3C(CH)O* + CH3CO*", "rev-vdW-DF2": [0.01, 0.48, 7.0, 7.8, 8.3], "r²SCAN+rVV10": [0.18, 0.67, 5.0, 6.1, 6.9], "optB88-vdW": [-0.09, 0.38, 8.1, 8.6, 9.1], "RPBE": [0.03, 0.72, 4.4, 5.7, 6.5], "bonds_at_the_saddle": "C–C 2.10 Å", "log10_prefactor": 12.0}, {"step": "acac* → CH3C(O)CHC(CH2)O* + H*", "rev-vdW-DF2": [-0.42, 0.75, 5.1, 6.1, 6.9], "r²SCAN+rVV10": [-0.36, 0.93, 3.2, 4.6, 5.6], "optB88-vdW": [-0.51, 0.71, 5.5, 6.5, 7.2], "RPBE": [-0.21, 1.14, 0.9, 2.7, 4.0], "bonds_at_the_saddle": "C–H 1.64 Å", "log10_prefactor": 12.8}], "CH3*": [{"step": "CH3* → CH2* + H*", "rev-vdW-DF2": [0.47, 1.75, -4.9, -2.0, 0.1], "r²SCAN+rVV10": [0.65, 1.89, -6.4, -3.1, -0.9], "optB88-vdW": [0.37, 1.79, -5.3, -2.3, -0.1], "RPBE": [0.61, 1.88, -6.2, -3.0, -0.8], "bonds_at_the_saddle": "C–H 1.62 Å", "log10_prefactor": 13.5}, {"step": "CH3* → CH3(g)", "values": "as above"}]}, "the_precursor_alone": {"about": "One dose and purge of the precursor on the clean face at 400 °C, in rev-vdW-DF2's simulation.", "gases_given_off_less_taken_up_per_nm2": {"Cu(acac)2(g)": -3.9, "H2(g)": 2.8, "CH3CHO(g)": 2.1, "CH2CHCHCCH2(g)": 1.7, "CH3CCH(g)": 0.84, "CH3C(O)CHCCH2(g)": 0.73, "CH2CCHCCH(g)": 0.4}, "left_on_each_nm2": {"O*": 7.2, "Al(acac)*": 2.3, "CHCC*": 1.3, "Cu*": 0.58, "CH3C(O)CHC(CH2)O*": 0.29, "Al*": 0.24}, "one_of_its_routes": "22/5 CuAl(s) + Cu(acac)2(g) → 3/5 Cu9Al4(s) + 2 Al(acac)*", "steps": [{"step": "Cu(acac)2(g) → Cu(acac)2*", "values": "as above"}, {"step": "Cu(acac)2* → Cu(acac)* + acac*, with no saddle by assumption", "values": "as above"}, {"step": "Cu(acac)* → Cu* + acac*", "values": "as above"}, {"step": "Cu* → Cu(s)", "values": "as above"}, {"step": "9/5 CuAl(s) → 1/5 Cu9Al4(s) + Al*", "times": "22/9", "values": "as above"}, {"step": "Al* + acac* → Al(acac)*", "times": "2", "values": "as above"}, {"step": "9/4 Cu(s) + Al* → 1/4 Cu9Al4(s)", "times": "4/9", "values": "as above"}]}, "by_thermodynamics": {"about": "Each reactant's most favourable overall reaction by itself or with the film, whatever its rate, among the calculated solids and this network's gases, by rev-vdW-DF2's free energy at 300 °C.", "Cu(acac)2": {"reaction": "106/5 CuAl(s) + Cu(acac)2(g) → 37/15 Cu9Al4(s) + 4/3 Al2O3(s) + 13/6 Al4C3(s) + 7/2 CH4(g)", "electronic energy, and free energy at 200, 300 and 400 °C with each gas at 1 bar, in eV": {"rev-vdW-DF2": [-17.23, -18.26, -18.37, -18.51], "r²SCAN+rVV10": [-18.86, -19.88, -20.0, -20.13], "optB88-vdW": [-18.73, -19.76, -19.87, -20.01], "RPBE": [-13.02, -14.05, -14.16, -14.3]}, "agreement": "The functionals agree on the sign at 300 °C, where they differ by up to 5.84 eV, or 32% of its mean size."}, "Al(CH3)2Cl": {"reaction": "Al(CH3)2Cl(g) → 1/6 Al4C3(s) + 1/3 AlCl3(s) + 3/2 CH4(g)", "electronic energy, and free energy at 200, 300 and 400 °C with each gas at 1 bar, in eV": {"rev-vdW-DF2": [-1.28, -1.12, -1.09, -1.06], "r²SCAN+rVV10": [-1.42, -1.27, -1.24, -1.2], "optB88-vdW": [-1.3, -1.15, -1.12, -1.08], "RPBE": [-0.7, -0.54, -0.51, -0.48]}, "agreement": "The functionals agree on the sign at 300 °C, where they differ by up to 0.73 eV, or 74% of its mean size."}, "H2": "none"}, "decomposition_in_the_gas": {"method": "Single points in Gaussian bases in our DFT code, on PBE0-D3(BJ) structures, for the single steps that a search with the learned potential OrbMol-v2 found likeliest. Saddles have transition-state theory's rates, and bonds that break without one a ceiling, from rejoining at every collision. The rates are for 10 Pa of the vapour in 100 Pa of N2, and are forward ones alone, so less is lost where the products rejoin. Surfaces, chains and routes of several steps aren't counted, and can be far faster. Against 5 measured rates of silanes' and aluminium alkyls' eliminations at high pressure, the rates were off by a mean factor of 18.1 in ωB97M-V, 19.8 in PBE0-D3(BJ) and 86.0 in r²SCAN-D4. As free-energy barriers, in ωB97M-V, 8 differences between them of over 0.2 eV (0.68 on average) were 29% off, and 100% had the right sign. So ωB97M-V missed our pass mark (tenfold, with differences under 50% off and 85% right in sign). No transition metal's rate was checked, nor the slowing at low pressure. These rates aren't in the simulation.", "Cu(acac)2": {"fastest_at_400_°C": "Cu(acac)2 → Cu(acac) + acac", "log10 of a ceiling on the calculated channels' forward rate per second at 200, 300 and 400 °C": {"ωB97M-V": [-11.2, -6.0, -2.1], "PBE0-D3(BJ)": [-11.6, -6.8, -3.0], "r²SCAN-D4": [-8.2, -4.2, -1.4], "ωB97M(2)": [-9.2, -4.1, -0.4]}}, "Al(CH3)2Cl": {"fastest_at_400_°C": "Al(CH3)2Cl → Al(CH3)Cl + CH3", "doubts": ["Some of these results are doubtful; see the notes after them."], "log10 of a ceiling on the calculated channels' forward rate per second at 200, 300 and 400 °C": {"ωB97M-V": [-21.8, -14.8, -9.9], "PBE0-D3(BJ)": [-19.4, -12.7, -8.2], "r²SCAN-D4": [-18.0, -11.5, -7.2], "ωB97M(2)": [-21.3, -14.4, -9.6], "CCSD(T)": [-20.6, -13.8, -9.1]}, "notes_on_the_results": {"doubts": ["The splitting of Al2(CH3)4Cl2 isn't counted as decomposition. In ωB97M-V, 0.942% of the formula units in 10 Pa are single Al(CH3)2Cl at 100 °C, and 100% at 400 °C. The total lacks their reactions with each other, and the oligomers' own channels."]}}, "H2": {"fastest_at_400_°C": "H2 → 2 H", "log10 of a ceiling on the calculated channels' forward rate per second at 200, 300 and 400 °C": {"ωB97M-V": [-39.8, -31.6, -25.8], "PBE0-D3(BJ)": [-38.0, -30.1, -24.5], "r²SCAN-D4": [-39.4, -31.3, -25.6], "ωB97M(2)": [-39.8, -31.6, -25.8], "CCSD(T)": [-40.2, -31.9, -26.1]}}}}, "simulated_growth": {"about": "Simulated every 25 °C. Growth is the metal's atoms a nm² in the last cycle, and counts from 0.15. It's unlimited, as in chemical vapour deposition, if it's over 30 or if a dose of the precursor by itself still deposits over a quarter as much after 200 to 1,900 s of it, on the shared steps, which lack any traps or routes that this cycle's add. That deposit may then still be changing, by tenfold or more. What one reactant deposits otherwise is named at about that share, and etching is a net loss of the metal. Such rates assume an endless supply of gas. Self-limited growth needn't be saturated, since the cycle may clear the residues that stop a reactant by itself. A window is where growth is self-limited, the metal's share of the deposit is within 9 at.% of the film's, the precursor doesn't go on depositing with its residues, and no foreign solid is named. One is named only if it's favoured at the end of every dose (in unlimited growth, of the precursor's), among the elements and the incomplete set of compounds, nearly all binary, that were calculated. The face also has to hold over one atom a nm² of each of its foreign elements, even if only in whole ligands, so a solid may be favoured within a window too. Of several, the one that gains most for each of its atoms is named, though another may be more stable. Where the cycles swing, and no solid passes that test in all of them, one that passes it in over half of them is named. Wherever growth passed those tests as self-limited, up to five cycles were also run with the precursor's dose 100 times as long, and likewise with that of any co-reactant with Al or Zn. The precursor's part of a deposit is its metal, and that co-reactant's is all the rest. Unless that part was then under 4.5 atoms a nm², or under 7.5 times the usual growth, whole runs followed with the dose 10 and 100 times as long, and one that swings gives its mean. A rise from one length to the next is steep if each usual dose's length adds over 0.15 atoms a nm², and over a quarter of the usual growth. Growth doesn't count as self-limited where that part passes 45 atoms a nm² (80 for the precursor on a metal, with a co-reactant of Si or B, or with one of Al or Zn where the precursor alone deposits under 0.15) with or after a steep rise, even if it then levels off. Where the hundredfold dose gave under 45, but over 13.5 and over 22.5 times the usual growth, a dose 1,000 times as long was run too, which counts only if its own rise is steep. All those runs start from the clean face, which a longer dose can poison sooner, so a rise can be missed. The amounts are given up to 400 °C, and not for the further runs. All four functionals put every checked deposition from a halide, a carbonyl or RuO4 too far uphill, by about half of its enthalpy's mean size, so a lack of growth, or etching, may be false even where they agree.", "doubt": "Any metal from the precursor by itself grows at this compound face's rates, though it would soon cover the face, so such growth may be false. As the precursor lands, a ligand already lets go of much of its hold on the metal, so its binding includes that, and its first barriers aren't those of the whole molecule. Whether a search finds such a form is partly chance, and can make similar precursors' binding differ by over 2 eV. The precursor's carbon has no sink in the model's main runs, so any that stays shuts the face, and limits the growth by assumption. A lack of deposition by the precursor alone, or a window's upper end, is therefore no sign that it's stable. In the other limit, if its carbon can also become graphite with no barrier, which may be too easy, the precursor alone still stops up to 650 °C in rev-vdW-DF2. Other residues, or fragments that don't reach bare C, can still shut the face, so that is no sign of stability either. At 250 °C in RPBE the cycles don't settle, but swing, and their mean is given. Such swings need the model's uniform layer, and may not be real. Near or below the simulated amounts of O*, DFT's layers rebuild the face or react, so their saturation is unsure, and a real face may go on reacting.", "rev-vdW-DF2": {"outcomes": {"50 to 425 °C": "no growth of CuAl, with solid Al2O3 favoured", "450 to 475 °C": "self-limited growth, with solid Al2O3 favoured", "500 to 550 °C": "self-limited growth, off the film's composition, with solid Al2O3 favoured", "575 to 650 °C": "self-limited growth, off the film's composition"}, "°C": [100, 150, 200, 250, 300, 350, 400], "Cu in a cycle": [0, 0.045, 0.0067, 0.014, 0.019, 0.031, 0.021], "Al in a cycle": [-0.0077, -0.029, 0, 0.02, 0.032, 0.029, 0.019], "Cu from the precursor alone, with no sink for its carbon": [0, 0, 0, 0, 0, 0, 0], "Cu from the precursor alone, if its residues can form solids, and its carbon graphite, with no barrier": [0, 0, 0, 0, 0, 0, 0], "still_changing_in_the_last_cycle": "150 to 175, 250 and 300 °C", "earlier_cycles_that_did_grow_where_the_last_doesn't,_if_ten_or_more": {"250 °C": 24, "275 °C": 21, "300 °C": 17, "325 °C": 18, "350 °C": 18, "375 °C": 13, "400 °C": 10}, "C left in broken ligands by its first dose": [13, 12, 12, 11, 10, 6.0, 5.5], "at_400_°C_where_the_cycles_give_no_growth": {"left_on_each_nm2": {"O*": 11, "Al*": 0.93, "Cl*": 0.37, "Cu*": 0.25}, "most_limiting_step": "OH* + H* → H2O*, in the dose and purge of H2. Its barrier on the bare face is 1.30 eV. Made ten times faster both ways, it raises the growth a few cycles later from 0.021 to 1.2, the most of 18 tried that pile up no residue. Over the last 20 of 200 more cycles the mean growth is 1.2 with that haste, and 0.021 without."}}, "r²SCAN+rVV10": {"outcomes": {"50 to 175 °C": "no growth of CuAl, with solid Al2O3 favoured", "200 to 250 °C": "self-limited growth, off the film's composition, with solid Al2O3 favoured", "275 °C": "growth, with solid Al2O3 favoured; a dose converts or removes nearly all of the main solid within reach, so the amounts may depend on that assumed depth; the deposit rises steeply with a longer dose of Al(CH3)2Cl, to several layers", "300 °C": "growth, off the film's composition, with solid Al2O3 favoured; the co-reactant by itself, from the clean face, goes on depositing its own metal", "325 to 450 °C": "the cycles deposit an excess of the co-reactant's metal, with solid Al2O3 favoured; the co-reactant by itself, from the clean face, goes on depositing its own metal", "475 to 650 °C": "the cycles deposit an excess of the co-reactant's metal, off the film's composition, with solid Al2O3 favoured; the co-reactant by itself, from the clean face, goes on depositing its own metal"}, "°C": [100, 150, 200, 250, 300, 350, 400], "Cu in a cycle": [0.0065, 0.024, 0.15, 0.58, 0.36, 0.016, 0], "Al in a cycle": [0, 0.0054, 0.068, 0.32, 1.2, 15, 100], "Cu from the precursor alone, with no sink for its carbon": [0, 0, 0, 0, 0, 0, 0], "Cu from the precursor alone, if its residues can form solids, and its carbon graphite, with no barrier": [0, 0, 0, 0, 0, 0, 0], "atoms from Al(CH3)2Cl alone, in one dose after a long exposure of the clean face": [0, 0, 0, 0, 0.25, 3.3, 60], "atoms a nm² in a cycle with longer doses of Al(CH3)2Cl": {"250 °C": {"times as long": [1, 10, 100], "Cu": [0.58, 1.2, 1.3], "Al": [0.32, 1.3, 9.3]}, "275 °C, where a longer dose's amounts are still changing": {"times as long": [1, 10, 100, 1000], "Cu": [1.3, 1.7, 0.079, 0], "Al": [1.1, 3.1, 38, 410]}}, "still_changing_in_the_last_cycle": "75, 125, 225 and 300 to 350 °C", "where_the_layer_swings_from_cycle_to_cycle_so_that_the_last_ones'_mean_is_given": "150 °C", "C left in broken ligands by its first dose": [14, 13, 13, 12, 12, 7.7, 5.1], "at_175_°C_where_the_cycles_give_no_growth": {"left_on_each_nm2": {"O*": 3.3, "Al(CH3)Cl2*": 2.8, "CH3C(CH)O*": 1.9, "CH3C(O)CHC(CH2)O*": 1.4}, "most_limiting_step": "Al(CH3)Cl2* → Al(CH3)Cl2(g), in the dose and purge of Al(CH3)2Cl. Its barrier on the bare face is 2.23 eV. Made ten times faster both ways, it raises the growth a few cycles later from 0.041 to 0.074, the most of 29 tried that pile up no residue. Over the last 20 of 200 more cycles the mean growth is 0.076 with that haste, and 0.039 without."}}, "optB88-vdW": {"outcomes": {"50 to 475 °C": "no growth of CuAl, with solid Al2O3 favoured", "500 to 575 °C": "self-limited growth, off the film's composition, with solid Al2O3 favoured", "600 to 650 °C": "self-limited growth, off the film's composition; a dose converts or removes nearly all of the main solid within reach, so the amounts may depend on that assumed depth"}, "°C": [100, 150, 200, 250, 300, 350, 400], "Cu in a cycle": [0, 0.026, 0.0092, 0.016, 0.014, 0.019, 0.014], "Al in a cycle": [-0.0089, -0.019, 0, 0.019, 0.0082, 0.01, 0.0066], "Cu from the precursor alone, with no sink for its carbon": [0, 0, 0, 0, 0, 0, 0], "Cu from the precursor alone, if its residues can form solids, and its carbon graphite, with no barrier": [0, 0, 0, 0, 0, 0, 0], "still_changing_in_the_last_cycle": "150 to 175 and 250 to 325 °C", "earlier_cycles_that_did_grow_where_the_last_doesn't,_if_ten_or_more": {"250 °C": 39, "275 °C": 24, "300 °C": 18, "325 °C": 19, "350 °C": 18, "375 °C": 15, "400 °C": 11}, "C left in broken ligands by its first dose": [12, 11, 11, 11, 10, 8.8, 5.8], "at_400_°C_where_the_cycles_give_no_growth": {"left_on_each_nm2": {"O*": 11, "Cu*": 0.82, "Al*": 0.57, "Cl*": 0.42}, "most_limiting_step": "Cu(acac)2* → Cu(acac)* + acac*, in the dose and purge of Cu(acac)2. Its barrier on the bare face is 0.28 eV. Made ten times faster both ways, it raises the growth a few cycles later from 0.014 to 0.056, the most of 17 tried that pile up no residue. Over the last 20 of 200 more cycles the mean growth is 0.05 with that haste, and 0.014 without."}}, "RPBE": {"outcomes": {"50 °C": "no growth of CuAl, with solid Al2O3 favoured", "75 to 125 °C": "no growth of CuAl, with solid C favoured", "150 to 225 °C": "no growth of CuAl, with solid Al2O3 favoured", "250 °C": "self-limited growth, with solid Al2O3 favoured", "275 °C": "no growth of CuAl, with solid Al2O3 favoured", "300 to 425 °C": "the cycles deposit an excess of the co-reactant's metal, with solid Al2O3 favoured", "450 to 550 °C": "the cycles deposit an excess of the co-reactant's metal, with solid Al2O3 favoured; the co-reactant by itself, from the clean face, goes on depositing its own metal", "575 °C": "the cycles deposit an excess of the co-reactant's metal, with solid Al2O3 favoured; a dose converts or removes nearly all of the main solid within reach, so the amounts may depend on that assumed depth; the co-reactant by itself, from the clean face, goes on depositing its own metal", "600 °C": "self-limited growth, off the film's composition, with solid Al2O3 favoured; a dose converts or removes nearly all of the main solid within reach, so the amounts may depend on that assumed depth", "625 to 650 °C": "self-limited growth, off the film's composition"}, "°C": [100, 150, 200, 250, 300, 350, 400], "Cu in a cycle": [0, 0, 0, 0.21, 0, 0, 0], "Al in a cycle": [0, 0, 0.01, 0.21, 1.5, 18, 130], "Cu from the precursor alone, with no sink for its carbon": [0, 0, 0, 0, 0, 0, 0], "Cu from the precursor alone, if its residues can form solids, and its carbon graphite, with no barrier": [0, 0, 0, 0, 0, 0, 0], "atoms a nm² in a cycle with longer doses of Al(CH3)2Cl": {"250 °C, where a longer dose's amounts are still changing": {"times as long": [1, 10, 100], "Cu": [0.21, 0.3, 0.008], "Al": [0.21, 0.63, 7.0]}}, "still_changing_in_the_last_cycle": "50, 275 and 550 °C", "earlier_cycles_that_did_grow_where_the_last_doesn't,_if_ten_or_more": {"275 °C": 45}, "where_the_layer_swings_from_cycle_to_cycle_so_that_the_last_ones'_mean_is_given": "250 and 575 to 600 °C", "C left in broken ligands by its first dose": [12, 8.4, 7.8, 7.6, 7.3, 6.3, 3.0], "at_225_°C_where_the_cycles_give_no_growth": {"left_on_each_nm2": {"O*": 4.5, "CH3C(CH)O*": 2.5, "Cu*": 0.48, "Cl*": 0.29}, "most_limiting_step": "Al* + acac* → Al(acac)*, in the dose and purge of Cu(acac)2. Its barrier on the bare face is 0.57 eV. Made ten times faster both ways, it raises the growth a few cycles later from 0.035 to 0.13, the most of 13 tried that pile up no residue. Over the last 20 of 200 more cycles the mean growth is 0.082 with that haste, and 0.038 without."}}, "rev-vdW-DF2, if every adsorbate crowds every other": {"50 to 650 °C": "no growth of CuAl, with solid Al2O3 favoured"}, "rev-vdW-DF2, if a metal atom can join or leave the film with one halogen, as at a kink": {"50 to 425 °C": "no growth of CuAl, with solid Al2O3 favoured", "450 to 475 °C": "self-limited growth, with solid Al2O3 favoured", "500 to 550 °C": "self-limited growth, off the film's composition, with solid Al2O3 favoured", "575 to 650 °C": "self-limited growth, off the film's composition"}}, "one_simulated_cycle": {"about": "Cycle 15 of rev-vdW-DF2's simulation at 450 °C, on each nm². Only the largest amounts are given.", "doses": [{"dose": "Cu(acac)2", "gases_given_off_less_taken_up": {"Cu(acac)2(g)": -0.76, "H2(g)": 0.0072}, "left_after_its_purge": {"O*": 11, "Al(acac)*": 1.5, "Al*": 0.76, "Cu*": 0.48}, "change_in_solids": {"CuAl(s)": -2.9, "Cu9Al4(s)": 0.4}}, {"dose": "Al(CH3)2Cl", "gases_given_off_less_taken_up": {"Al(CH3)2Cl(g)": -110000, "Al(CH3)3(g)": 55000, "Al(CH3)Cl2(g)": 55000, "CH3(g)": 280, "AlCl(g)": 140, "[Al(CH3)2Cl]2(g)": -8.0, "AlCl3(g)": 4.5}, "left_after_its_purge": {"O*": 11, "Al*": 0.93, "Cu*": 0.41, "Cl*": 0.066}, "change_in_solids": {"CuAl(s)": 3.5, "Cu9Al4(s)": -0.38}}, {"dose": "H2", "gases_given_off_less_taken_up": {"AlCl(g)": 0.065, "H2(g)": -0.0093}, "left_after_its_purge": {"O*": 11, "Al*": 0.92, "Cu*": 0.41}, "change_in_solids": {"CuAl(s)": -0.1}}]}, "simulated_window_up_to_400_°C": {"rev-vdW-DF2": "none", "r²SCAN+rVV10": "none", "optB88-vdW": "none", "RPBE": "none", "agreement": "No functional has one.", "rev-vdW-DF2, if every adsorbate crowds every other": "none", "rev-vdW-DF2, if a metal atom can join or leave the film with one halogen, as at a kink": "none", "self-limited growth, without the window's other conditions": {"rev-vdW-DF2": "none", "r²SCAN+rVV10": "200 to 250 °C", "optB88-vdW": "none", "RPBE": "250 °C"}}}